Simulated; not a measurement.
{"step": "AlH2(N(CH3)3)* → AlH(N(CH3)3)* + H*", "face": "NiAl(110)", "about": "Part of a network of reactions for the thermal atomic layer deposition of NiAl on itself. The slab was cut from the crystal at rev-vdW-DF2's lattice (a = 2.881 Å), and is 6.2 Å thick, with its lowest 50% of atoms held and Al and Ni outermost. In rev-vdW-DF2 it had the lowest surface energy of 8 endings of 5 low-index faces that aren't polar, each in its smallest cell, at chemical potentials midway between those of the film's equilibria with its two neighbouring solids. In rev-vdW-DF2's tests of this slab with Cl, CO and an adatom, a finer k-mesh than the energies' moved an energy of adsorption by up to 0.02 eV (1.2%), a wider cell (where the site was the same) by 0.01 eV (1.1%), and more held layers by 0.04 eV (2.9%), where the percentages are of those energies' mean size.", "method": "Plane-wave PAW DFT in our DFT code. rev-vdW-DF2 made the structures and vibrations, from starts that learned potentials proposed, and r²SCAN+rVV10, optB88-vdW and RPBE are single points on those structures. optB88-vdW is close kin to rev-vdW-DF2, so their agreement shows little, and RPBE has no dispersion, so it binds large fragments too weakly. A star marks what is adsorbed. Each fragment is alone in its cell on a clean face, where a film that grows is crowded and rough. Energies are electronic, with no zero-point energy unless they say so. The slab is Al32Ni32, with its lowest 32 atoms held, in a cell of 0.94 nm² by 25 Å, with a dipole correction. Its k-mesh is 2×2 shifted for structures and 3×3 for energies, which are extrapolated from a Gaussian smearing of 0.2 eV. Each energy had a search for lower electronic states. rev-vdW-DF2's also tested for a magnet, and the other methods have spin only where it found one. Wavenumbers are with the slab held still, so by the reduced mass the stretch of a bond to one of its atoms is too low, by up to about half where that atom is much the lighter. Reactants and products are each at their lowest found, and apart, from runs that aren't among those timed here. Atoms count as bonded within 1.22 times the sum of their covalent radii plus 0.1 Å, and hollows of different stacking aren't told apart.", "search": "The learned potential PET-MAD began 18 scans and 40 guesses with the bonds half made, and refined the lowest, which it also tried at 24 other places. Another learned potential climbed from 32 copies of the lowest tops. DFT tried 4 of the lowest paths, and a lower one may exist. Moves between sites and conformers are taken to be faster than the step. One calculator jumped between all these structures, which is the likely cause of any warning on its trajectory's energy.", "known_errors": ["Against 15 barriers of small molecules on Ru, Rh, Ir and NiAl, derived from measurements (three are those of functionals that match molecular beams, one of them RPBE), the mean absolute error was 0.41 eV (46% of the mean size) in rev-vdW-DF2, 0.50 (55%) in r²SCAN+rVV10, 0.35 (39%) in optB88-vdW and 0.16 (18%) in RPBE. On average rev-vdW-DF2 put the 7 from the gas 0.56 eV (77%) too low, the 5 splittings on the surface 0.29 eV (31%) too low and the 3 recombinations 0.28 eV (22%) too high. In rev-vdW-DF2, 29 differences between them of over 0.2 eV (0.87 on average) were 58% off, and 86% had the right sign. So rev-vdW-DF2 missed our pass mark (0.2 eV and 25%, with differences under 50% off and 85% right in sign). RPBE met it. Trends between faces are barely tested. No measured case had a halogen, a precursor or a large ligand, or was on Mo or a silicide.", "In all 26 whole reactions that were checked against tabulated enthalpies (of metal halides, carbonyls and RuO₄), all four methods put the way from the gaseous precursor to the film too far uphill, by a mean 1.6 to 1.9 eV a molecule (47% to 57% of the mean size). Their spread doesn't show this error, and how it's shared among the steps is unknown.", "A random 162 steps were searched again on PET-MAD alone, about three times as hard and from another seed. In rev-vdW-DF2 its top was over 0.1 eV lower (about 14% of a typical barrier) in 24, and that much higher in 11. Only 10 of the lower ones were converged saddles that lead to the products, and those were at most 0.5 eV lower.", "As a test of the program alone, VASP made r²SCAN+rVV10 single points on the same structures for 1099 steps of smaller fragments without spin. Its barriers differed from our DFT code's by a mean 0.004 eV (0.6% of their mean size), and by at most 0.03."], "outcome": "The top is a saddle that was converged on DFT's forces, with a negative curvature along its mode. DFT relaxations from its two sides gave the structures before and after it. Those could stop at 0.05 eV/Å, so either may be a shelf and no true minimum.", "top_above_the_reactants_eV": {"rev-vdW-DF2": 0.16, "r²SCAN+rVV10": 0.15, "optB88-vdW": 0.19, "RPBE": 0.16, "range": "0.04 eV, 24% of their mean size (0.04 eV without RPBE)"}, "reaction_energy_eV": {"rev-vdW-DF2": -0.03, "r²SCAN+rVV10": -0.09, "optB88-vdW": 0.01, "RPBE": -0.03, "range": "0.10 eV, of values near zero (0.10 eV without RPBE)", "signs": "too near zero to tell"}, "rates": {"about": "By transition-state theory, at kT/h over the highest in free energy of the top and the two sides, with no tunnelling, diffusion or count of equivalent paths. Where two fragments meet, a constant is per site, and is to be multiplied by both coverages. The adsorbate's atoms vibrate harmonically on a rigid slab, with imaginary modes and those under 50 cm⁻¹ raised to that, which understates the entropy of what is loosely bound.", "°C": [200, 300, 400], "forward": {"rev-vdW-DF2_zero_point_change_to_the_top_eV": -0.05, "rev-vdW-DF2_prefactor_over_the_top_at_300_°C_per_s": "1.2e+13", "log10_rate_constant_per_s": {"rev-vdW-DF2": [11.9, 12.1, 12.3], "r²SCAN+rVV10": [12.0, 12.3, 12.4], "optB88-vdW": [11.6, 11.9, 12.1], "RPBE": [11.9, 12.2, 12.3], "range": [0.4, 0.4, 0.3], "range_without_RPBE": [0.4, 0.4, 0.3]}}, "backward": {"rev-vdW-DF2_zero_point_change_to_the_top_eV": -0.03, "rev-vdW-DF2_prefactor_over_the_top_at_300_°C_per_s": "8.3e+12", "log10_rate_constant_per_s": {"rev-vdW-DF2": [11.1, 11.5, 11.7], "r²SCAN+rVV10": [10.7, 11.1, 11.4], "optB88-vdW": [11.3, 11.6, 11.8], "RPBE": [11.1, 11.5, 11.7], "range": [0.6, 0.5, 0.4], "range_without_RPBE": [0.6, 0.5, 0.4]}}}, "in_rev-vdW-DF2": {"apart": {"AlH2(N(CH3)3)*": "Al to 2 Al and 2 Ni; H to 1 Ni", "AlH(N(CH3)3)*": "Al to 2 Al and 2 Ni", "H*": "H to 1 Al and 2 Ni"}, "along_the_path": {"before": {"eV_against_the_top_on_the_structures_mesh": -0.17, "parting_Al1–H16_Å": 1.83, "bonded": "Al to 2 Al and 2 Ni; H to 1 Ni"}, "top": {"eV_against_the_top_on_the_structures_mesh": 0.0, "parting_Al1–H16_Å": 2.59, "bonded": "Al to 2 Al and 2 Ni; H to 1 Al and 1 Ni"}, "after": {"eV_against_the_top_on_the_structures_mesh": -0.1, "parting_Al1–H16_Å": 3.15, "bonded": "Al to 2 Al and 2 Ni; H to 1 Al and 2 Ni"}}, "at_the_top": {"bonds_to_the_slab_Å": {"Al1–Ni(s)": [2.38, 2.43], "Al1–Al(s)": [2.86, 2.92], "H16–Ni(s)": [1.56], "H16–Al(s)": [2.0]}, "own_bonds_Å": {"Al1–N6": 2.11, "C2–N6": 1.49, "N6–C7": 1.49, "N6–C11": 1.48, "Al1–H15": 1.62}, "bader_charge_e": 0.61, "bader_charges_e": {"Al1": 1.79, "C2": 0.28, "N6": -1.13, "C7": 0.28, "C11": 0.27}, "work_function_eV": {"clean": 4.89, "with_it": 3.18}, "d_band_centre_of_the_bonded_atoms_when_clean_eV": -1.53, "largest_move_of_a_slab_atom_Å": 0.18, "wavenumbers_cm-1": "343i 37 48 55 119 121 168 223 251 254 285 318 344 414 416 471 487 504 701 801 978 981 1031 1080 1083 1210 1220 1229 1385 1388 1422 1423 1429 1439 1450 1451 1463 1548 1743 2910 2921 2925 2992 3006 3006 3022 3042 3044", "structure_Å": "Al1 0.00 0.00 1.89; C2 1.60 0.45 4.25; H3 0.75 1.11 4.47; H4 2.09 0.14 5.19; H5 2.32 0.99 3.62; N6 1.11 -0.75 3.52; C7 0.13 -1.49 4.36; H8 -0.72 -0.83 4.58; H9 0.61 -1.81 5.30; H10 -0.22 -2.37 3.81; C11 2.27 -1.64 3.24; H12 1.93 -2.53 2.69; H13 3.01 -1.11 2.63; H14 2.73 -1.95 4.20; H15 -0.98 0.78 2.91; H16 1.03 2.26 1.14; Al(s) -1.66 1.23 -0.09; Al(s) 1.80 -1.18 -0.08; Ni(s) 0.93 1.20 0.00; Ni(s) -0.70 -1.12 -0.09; Al(s) 0.04 3.57 -0.01"}}, "run_times": ["a search for a fragment's poses with the learned potential PET-MAD (80 atoms): 542 s on 16 vCPUs (AMD EPYC).", "a search for a step's saddles with the learned potential PET-MAD (80 atoms): 399 s on 16 vCPUs (AMD EPYC).", "rev-vdW-DF2 search for a saddle and its ends in our DFT code, with the learned potential PET-MAD choosing the steps, 2 runs (80 atoms): 197 to 585 s each on 16 vCPUs (AMD EPYC).", "rev-vdW-DF2 relaxation of a slab in our DFT code (64 atoms): 23 s on 16 vCPUs (AMD EPYC).", "rev-vdW-DF2 single point on a slab in our DFT code, with a search for lower electronic states, 3 runs (64 to 80 atoms): 12 to 242 s each on 16 vCPUs (AMD EPYC).", "r²SCAN+rVV10 single point on a slab in our DFT code, with a search for lower electronic states, 2 runs (64 to 80 atoms): 68 to 144 s each on 16 vCPUs (AMD EPYC).", "optB88-vdW single point on a slab in our DFT code, with a search for lower electronic states, 2 runs (64 to 80 atoms): 25 to 46 s each on 16 vCPUs (AMD EPYC).", "RPBE single point on a slab in our DFT code, with a search for lower electronic states, 2 runs (64 to 80 atoms): 17 to 34 s each on 16 vCPUs (AMD EPYC).", "searches for saddles and their ends with a learned potential, and not DFT (80 atoms): 14 s on one shared H100.", "rev-vdW-DF2 force constants of an adsorbate by finite differences in our DFT code, 3 runs (80 atoms): 329 to 520 s each on 16 vCPUs (AMD EPYC)."]}